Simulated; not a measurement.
{"formula": "RhAs2O6", "space_group": "C2/m", "property": "altermagnetism and spin splitting", "method": {"name": "r²SCAN", "program": "dft", "known_error": "Its classing of a given order agreed with a second analysis for all 137 antiferromagnets in our tests, so it is as sure as the calculated order and structure."}, "notes": ["The remaining notes are on the crystal's structure and ground state.", "r²SCAN can choose the wrong magnetic order, or give one to a crystal that really has none."], "caution": "The crystal's structure or ground state is in some doubt; see the notes after the results.", "values": {"is_altermagnet": false, "largest_spin_moment_within_a_sphere_μB": 0.71}, "structure": {"cell": {"a": 4.927, "b": 8.241, "c": 4.582, "beta": 95.34}, "sites": [["Rh", "2a", 0, 0, 0], ["As", "4h", 0, 0.3344, 0.5], ["O", "4i", 0.3871, 0, 0.7195], ["O", "8j", 0.1679, 0.1838, 0.2774]], "relaxed_in": "r²SCAN", "starting_structure": "a calculated one from the Open Quantum Materials Database"}, "ground_state": {"method": "r²SCAN", "program": "dft", "energy_above_hull_meV_per_atom": 62, "magnetic_order": "antiferromagnetic"}, "notes_on_the_results": {"notes": ["In the calculated order, spins are opposed in all of the Rh–Rh pairs at 4.58 Å and in all at 4.80 Å. The real crystal's pattern can be another.", "It isn't an altermagnet, since a translation takes one spin's atoms to the other's, which makes the two spins' bands the same at every k-point.", "The remaining notes are on the crystal's structure and ground state.", "The crystal's relaxation began in space group P-31m with 9 atoms in the primitive cell, and didn't keep that symmetry.", "Against the structure on which the magnetic orders were first compared, the lowest one's relaxation strains the crystal by up to 5.9% and shifts atoms by up to 0.10 Å.", "Without a U, the gap in r²SCAN of a compound with moments on an open d shell can be several times too narrow.", "The ground state leaves out spin–orbit coupling, which is strong on Rh, and can change or remove the moments, and with them the order and any gap."]}}